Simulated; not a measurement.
{"series": "Exchange of hydroxide, oxide or water for HF, to give V(V) with 1 × fluoride, at a net charge of q", "what_changes": "the net charge q, by protons", "about": "These values are gathered from the members' own records, and the series may have further members that aren't given here. A pair of members is compared in the methods that have both. The methods disagree on it if two put it in opposite orders, each by more than any stated margin, and it's otherwise too close to tell if one is within that margin. Signs are counted likewise. A percentage is null where the mean size is within the margin. Agreement between methods doesn't show that they're right.", "quantities": [{"quantity": "log₁₀ K of exchange, with 12 outer waters", "methods_and_checks": ["Single points in def2-TZVPD and SMD water, with any CCSD(T) in a local approximation (DLPNO) and near its basis limit, on B3LYP-D4's structures and vibrations of the lowest forms that a learned potential proposed, at 25 °C. Any CCSD(T) has ωB97M-V's outer waters. All methods share their arrangements, which scatter by about 6 kJ/mol a solute, so small differences between members may be chance. We found too few measured constants of this sort to check it. As a rough guide, this is the check of our binding constants. Against 553 binding constants that were measured, or follow from measured constants, ωB97M-V's values with 12 outer waters were 2.5 powers of ten off on average (50% of their mean size), with a mean error of +1.8.", "The local approximation can err more for a metal's oxo ions than for other species. On seven such reactions it was within 0.04 eV of canonical CCSD(T) for four, and off by 1.0, 2.2 and 2.3 powers of ten for the rest, the last being for HMnO₄'s pKa with no outer waters, which it puts at −2.0 against the canonical −4.3 (about 50% off)."], "members": [{"member": "q = +1", "note": "[VO₂(H₂O)₄]⁺ + HF ⇌ [VOF(OH)(H₂O)₃]⁺ + H₂O.", "ωB97M-V": 0.8, "PBE0-D3(BJ)": 0.8, "r²SCAN-D4": 0.9}, {"member": "q = 0", "note": "[VO(OH)₃] + HF ⇌ [VOF(OH)₂] + H₂O. Its record lists a doubt.", "ωB97M-V": 2.2, "PBE0-D3(BJ)": 1.9, "r²SCAN-D4": 1.2, "CCSD(T)": 2.6}, {"member": "q = −1", "note": "[VO₂(OH)₂]⁻ + HF ⇌ [VO₂F(OH)]⁻ + H₂O. Its record lists a doubt.", "ωB97M-V": 4.2, "PBE0-D3(BJ)": 3.5, "r²SCAN-D4": 2.4, "CCSD(T)": 3.8}]}, {"quantity": "log₁₀ K of exchange, with no outer waters", "methods_and_checks": ["Single points in def2-TZVPD and SMD water, with any CCSD(T) in a local approximation (DLPNO) and near its basis limit, on B3LYP-D4's structures and vibrations of the lowest forms that a learned potential proposed, at 25 °C. Each species' form was chosen by ωB97M-V, allowing for outer waters, and so needn't be its lowest without them, or in another method. We found too few measured constants of this sort to check it. As a rough guide, this is the check of our binding constants. Against 553 binding constants that were measured, or follow from measured constants, ωB97M-V's values with no outer waters were 9.3 powers of ten off on average (185% of their mean size), with a mean error of +9.3.", "The local approximation can err more for a metal's oxo ions than for other species. On seven such reactions it was within 0.04 eV of canonical CCSD(T) for four, and off by 1.0, 2.2 and 2.3 powers of ten for the rest, the last being for HMnO₄'s pKa with no outer waters, which it puts at −2.0 against the canonical −4.3 (about 50% off)."], "members": [{"member": "q = +1", "note": "[VO₂(H₂O)₄]⁺ + HF ⇌ [VOF(OH)(H₂O)₃]⁺ + H₂O.", "ωB97M-V": 4.7, "PBE0-D3(BJ)": 5.0, "r²SCAN-D4": 6.7, "LC-ωPBE-D3(BJ)": 4.8}, {"member": "q = 0", "note": "[VO(OH)₃] + HF ⇌ [VOF(OH)₂] + H₂O. Its record lists a doubt.", "ωB97M-V": 4.6, "PBE0-D3(BJ)": 4.4, "r²SCAN-D4": 5.1, "LC-ωPBE-D3(BJ)": 5.1, "CCSD(T)": 5.0}, {"member": "q = −1", "note": "[VO₂(OH)₂]⁻ + HF ⇌ [VO₂F(OH)]⁻ + H₂O. Its record lists a doubt.", "ωB97M-V": 8.0, "PBE0-D3(BJ)": 7.8, "r²SCAN-D4": 8.3, "LC-ωPBE-D3(BJ)": 8.6, "CCSD(T)": 7.6}]}, {"quantity": "the product's shortest bond from the centre to that ligand, in Å", "methods_and_checks": ["B3LYP-D4 in C-PCM water, with no outer waters. Each species' form was chosen by ωB97M-V, allowing for outer waters, and so needn't be its lowest without them, or in another method."], "members": [{"member": "q = +1", "note": "In [VOF(OH)(H₂O)₃]⁺.", "B3LYP-D4": 1.776}, {"member": "q = 0", "note": "In [VOF(OH)₂].", "B3LYP-D4": 1.768}, {"member": "q = −1", "note": "In [VO₂F(OH)]⁻.", "B3LYP-D4": 1.808}]}]}